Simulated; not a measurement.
{"formula": "Y4Rh2Cu", "space_group": "R-3m", "property": "electric field gradients and quadrupole couplings", "method": {"name": "r²SCAN", "program": "dft", "known_error": "In our tests on 74 crystals, 83 quadrupole couplings of various elements lay typically 10% from the measured ones, and within 25% four times in five, though small ones can be far off."}, "notes": ["The gradients are for atoms at rest. Vzz is the tensor's principal value of largest size. A coupling is the size of eQVzz/h, for the isotope's tabulated quadrupole moment Q (Stone, IAEA, INDC(NDS)-0833, 2021). A site's number counts its element's sites in the structure's order."], "caution": "Some of these results are doubtful; see the notes after them.", "structure": {"cell": {"a": 4.832, "c": 23.63}, "sites": [["Y", "6c", 0, 0, 0.1262], ["Y", "6c", 0, 0, 0.3766], ["Rh", "6c", 0, 0, 0.2515], ["Cu", "3a", 0, 0, 0]], "relaxed_in": "r²SCAN", "starting_structure": "a calculated one from the Alexandria database"}, "values": {"sites": {"Y1": {"Vzz_1e21_V_per_m2": -4.49, "asymmetry": 0.0}, "Y2": {"Vzz_1e21_V_per_m2": 4.26, "asymmetry": 0.0}, "Rh": {"Vzz_1e21_V_per_m2": -0.66, "asymmetry": 0.0}, "Cu": {"Vzz_1e21_V_per_m2": 0.12, "asymmetry": 0.0, "Vzz_axis": "along c (towards a neighbouring Y)", "isotope": "63Cu", "quadrupole_coupling_size_MHz": 0.643, "highest_NQR_line_MHz": 0.322}}}, "ground_state": {"method": "r²SCAN", "program": "dft", "energy_above_hull_meV_per_atom": 50, "magnetic_order": "none"}, "notes_on_the_results": {"notes": ["By Löwdin's projections, Cu's d orbitals hold 9.70 electrons, and dxy + dx²−y² − (dxz + dyz)/2 − dz² is 0.00, with z along the axis of Vzz. These counts move charge from anions to cations, so they compare only between sites with like neighbours, and to about 0.03 electron. A positive imbalance makes Vzz more positive, but uneven p orbitals, which aren't counted, often outweigh it.", "At Y1, Y2 and Rh, a coarser mesh of k-points may change the gradient by up to a quarter, or by 0.04 × 10²¹ V/m² where it is small."]}, "run_times": {"this_property": ["r²SCAN single point with electric field gradients (7 atoms, 2,916 k-points): 12 s on 16 vCPUs (AMD EPYC).", "r²SCAN single point with electric field gradients (7 atoms, 1,323 k-points): 26 s on 4 vCPUs (AMD EPYC).", "r²SCAN single point (7 atoms, 500 k-points): 20 s on 4 vCPUs (AMD EPYC).", "Together these used 6.3 vCPU-minutes."]}}